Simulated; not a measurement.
{"fragment": "Si(CH3)2", "formula": "SiC2H6", "face": "θ-CuAl₂(001)", "about": "Part of a network of reactions for the thermal atomic layer deposition of CuAl2 on itself. The slab was cut from the crystal at rev-vdW-DF2's lattice (a = 6.044, c = 4.870 Å), and is 7.1 Å thick, with its lowest 55% of atoms held and Al outermost. In rev-vdW-DF2 it had the lowest surface energy of 29 endings of 9 low-index faces that aren't polar, each in its smallest cell, at chemical potentials midway between those of the film's equilibria with its two neighbouring solids. In rev-vdW-DF2's tests of this slab with Cl, CO and an adatom, a finer k-mesh than the energies' moved an energy of adsorption by up to 0.07 eV (5.8%), a wider cell (where the site was the same) by 0.02 eV (1.8%), and more held layers by 0.10 eV (8.0%), where the percentages are of those energies' mean size. The film is taken to be this form of the crystal, though it may grow in another, or be amorphous.", "method": "Plane-wave PAW DFT. rev-vdW-DF2 made the structures and vibrations, from starts that learned potentials proposed, and r²SCAN+rVV10, optB88-vdW and RPBE are single points on those structures. optB88-vdW is close kin to rev-vdW-DF2, so their agreement shows little, and RPBE has no dispersion, so it binds large fragments too weakly. A star marks what is adsorbed. Each fragment is alone in its cell on a clean face, where a film that grows is crowded and rough. Energies are electronic, with no zero-point energy unless they say so. The slab is Al64Cu24, with its lowest 48 atoms held, in a cell of 1.46 nm² by 25 Å, with a dipole correction. Its k-mesh is 3×3 for structures and 3×3 for energies, which are extrapolated from a Gaussian smearing of 0.2 eV. Each energy had a search for lower electronic states. rev-vdW-DF2's also tested for a magnet, and the other methods have spin only where it found one. Free molecules and solids were relaxed in rev-vdW-DF2 too, in cells and meshes of their own, and each method has one cutoff for them and the slab. Atoms count as bonded within 1.22 times the sum of their covalent radii plus 0.1 Å, and hollows of different stacking aren't told apart. Wavenumbers are with the slab held still, so by the reduced mass the stretch of a bond to one of its atoms is too low, by up to about half where that atom is much the lighter.", "search": "The learned potential PET-MAD relaxed 112 starts, which were made by docking it at random sites. It then tried 64 changes to the lowest. Another learned potential relaxed 144 more starts. DFT relaxed 4 of the proposed structures.", "known_errors": ["Against 9 binding energies of H, O and small molecules on Ru, Rh and Ir, derived from measurements, the mean absolute error was 0.33 eV (29% of the mean size) in rev-vdW-DF2, 0.49 (43%) in r²SCAN+rVV10, 0.33 (29%) in optB88-vdW and 0.29 (25%) in RPBE. In rev-vdW-DF2, all of them were too strong. RPBE's error is mostly that of NH₃ and two alkanes, which it binds too weakly or not at all. In rev-vdW-DF2, 7 differences between them of over 0.2 eV (0.61 on average) were 25% off, and 100% had the right sign. So rev-vdW-DF2 missed our pass mark (0.2 eV and 25%, with differences under 50% off and 85% right in sign). Trends between faces are barely tested. No measured case had a halogen, a precursor or a large ligand, or was on Mo or a compound.", "A random 75 early fragments were searched again, about three times as hard and from another seed. In rev-vdW-DF2 that found a state over 0.1 eV lower (3% of a mean formation energy) in 6 of them, by at most 0.8 eV. The larger ones among them had had about 50 to 65 starts on PET-MAD, where later ones have 112."], "formation_energy_eV": {"reaction": "2 CH4(g) + SiH4(g) → Si(CH3)2* + 3 H2(g)", "rev-vdW-DF2": 0.03, "r²SCAN+rVV10": 0.02, "optB88-vdW": 0.0, "RPBE": 0.67, "range": "0.67 eV, 372% of their mean size (0.03 eV without RPBE)", "signs": "too near zero to tell"}, "in_rev-vdW-DF2": {"bonded": "Si to 2 Al", "bonds_to_the_slab_Å": {"Si5–Al(s)": [2.48, 2.48]}, "own_bonds_Å": {"C1–H2": 1.1, "C1–H3": 1.1, "C1–H4": 1.1, "C1–Si5": 1.9, "Si5–C6": 1.9, "C6–H7": 1.1, "C6–H8": 1.1, "C6–H9": 1.1}, "bader_charge_e": -0.96, "bader_charges_e": {"C1": -0.68, "H2": 0.01, "H3": -0.01, "H4": 0.01, "Si5": 0.4, "C6": -0.68, "H7": 0.01, "H8": -0.02, "H9": 0.01}, "work_function_eV": {"clean": 4.06, "with_it": 3.94}, "largest_move_of_a_slab_atom_Å": 0.52, "wavenumbers_cm-1": "64 86 94 119 127 154 169 247 259 622 660 708 727 754 822 1222 1232 1386 1394 1399 1401 2916 2918 2986 2987 3001 3001", "poses_and_their_eV_above_it_on_the_structures_mesh": [["Si to 2 Al", 0.0], ["Si to 2 Al", 0.23]], "structure_Å": "C1 0.00 0.00 3.20; H2 -0.65 -0.61 3.85; H3 0.67 -0.69 2.66; H4 0.62 0.64 3.84; Si5 -1.07 1.07 2.04; C6 -2.15 2.15 3.18; H7 -1.51 2.78 3.82; H8 -2.83 2.82 2.64; H9 -2.76 1.51 3.84; Al(s) -2.30 -0.16 0.28; Al(s) 0.16 2.30 0.28"}, "run_times": ["a search for a fragment's poses with the learned potential PET-MAD (97 atoms): 512 s on 16 vCPUs (AMD EPYC).", "relaxations with a learned potential, and not DFT (97 atoms): 21 s on one shared H100.", "rev-vdW-DF2 relaxation of a slab, 5 runs (88 to 97 atoms): 45 to 492 s each on 16 vCPUs (AMD EPYC, Intel Xeon).", "rev-vdW-DF2 single point on a slab, with a search for lower electronic states, 3 runs (88 to 97 atoms): 29 to 297 s each on 16 vCPUs (AMD EPYC).", "r²SCAN+rVV10 single point on a slab, with a search for lower electronic states, 2 runs (88 to 97 atoms): 112 to 289 s each on 16 vCPUs (AMD EPYC).", "optB88-vdW single point on a slab, with a search for lower electronic states, 2 runs (88 to 97 atoms): 32 to 57 s each on 16 vCPUs (AMD EPYC).", "RPBE single point on a slab, with a search for lower electronic states, 2 runs (88 to 97 atoms): 34 to 59 s each on 16 vCPUs (AMD EPYC).", "rev-vdW-DF2 force constants of an adsorbate by finite differences in the DFT code, 2 runs (97 atoms): 1,027 to 1,167 s each on 16 vCPUs (AMD EPYC)."]}